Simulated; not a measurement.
{"series": "Fluorite oxides with 2 Lu on cation sites and 1 anion vacancy, in a cell of 32 formula units, as a (111) film at 0% strain", "what_changes": "the host", "about": "These values are gathered from the members' own records, and the series may have further members that aren't given here. A pair of members is compared in the methods that have both. The methods disagree on it if two put it in opposite orders, each by more than any stated margin, and it's otherwise too close to tell if one is within that margin. Signs are counted likewise. A percentage is null where the mean size is within the margin. Agreement between methods doesn't show that they're right.", "quantities": [{"quantity": "the monoclinic (P2₁/c) phase's energy over that of the polar phase in the film's named orientation, in meV per formula unit", "methods_and_checks": ["DFT, from structures that the learned potential PET-MAD proposed. Each semilocal functional has its own relaxations, and any other method is a single point on those of r²SCAN+rVV10. A film is a bulk cell, strained from its own composition's stress-free polar phase. This phase takes its lowest orientation on that plane in r²SCAN+rVV10, while the polar one that it's set against isn't turned. The other methods mostly keep that orientation, which needn't be their lowest. The nearest checks against measurements follow, for r²SCAN+rVV10. The tetragonal phase's energy over the monoclinic's at 0 K, against the heats of that change in hot HfO2 and ZrO2: 28% too high on 2 values (mark 30%); the change is 98% off. This missed our marks. Whether the dopants with which one lab found a high remanent polarisation (Y, La, Sr, Ba, Nd, Sm and Er) favour polar over monoclinic HfO2, at 6.25%, more than those with a low one (Al, Ga, In, Mg, Co and Ni): 42 of 42 pairs go the right way. This met our marks. The order within either group wasn't tested. Which way HfO2's phases move with more Y, Sr, Ba, Mg or Ce, against experiment: 5 of 6 go the right way. This met our marks. The wrong one is Mg's."], "members": [{"member": "Hf0.5Zr0.5O2", "note": "Its own record lists a doubt. The cell that is listed as the monoclinic phase is strongly distorted, and lies 35% of the way to the tetragonal phase.", "r²SCAN": 23.6, "PBEsol": 32.8, "LDA": 52.3, "HSE06": 11.4}, {"member": "HfO2", "note": "Its own record lists a doubt. The cell that is listed as the monoclinic phase is strongly distorted, and lies 31% of the way to the tetragonal phase. In LDA, the monoclinic phase distorted past our own limits for counting it as that phase.", "r²SCAN": 29.0, "PBEsol": 38.5, "HSE06": 15.0}, {"member": "ZrO2", "r²SCAN+rVV10": 59.3, "r²SCAN": 60.0, "PBEsol": 53.7, "LDA": 58.5, "HSE06": 65.8}]}, {"quantity": "the tetragonal (P4₂/nmc) phase's energy over that of the polar phase in the film's named orientation, in meV per formula unit", "methods_and_checks": ["DFT, from structures that the learned potential PET-MAD proposed. Each semilocal functional has its own relaxations, and any other method is a single point on those of r²SCAN+rVV10. A film is a bulk cell, strained from its own composition's stress-free polar phase. This phase takes its lowest orientation on that plane in r²SCAN+rVV10, while the polar one that it's set against isn't turned. The other methods mostly keep that orientation, which needn't be their lowest. The nearest checks against measurements follow, for r²SCAN+rVV10. The tetragonal phase's energy over the monoclinic's at 0 K, against the heats of that change in hot HfO2 and ZrO2: 28% too high on 2 values (mark 30%); the change is 98% off. This missed our marks. Whether the dopants with which one lab found a high remanent polarisation (Y, La, Sr, Ba, Nd, Sm and Er) favour polar over monoclinic HfO2, at 6.25%, more than those with a low one (Al, Ga, In, Mg, Co and Ni): 42 of 42 pairs go the right way. This met our marks. The order within either group wasn't tested. Which way HfO2's phases move with more Y, Sr, Ba, Mg or Ce, against experiment: 5 of 6 go the right way. This met our marks. The wrong one is Mg's."], "members": [{"member": "Hf0.5Zr0.5O2", "r²SCAN+rVV10": 26.1, "r²SCAN": 31.1, "PBEsol": 25.2, "LDA": 11.1, "HSE06": 28.5}, {"member": "HfO2", "r²SCAN+rVV10": 45.8, "r²SCAN": 47.5, "PBEsol": 42.4, "LDA": 34.9, "HSE06": 43.6}, {"member": "ZrO2", "r²SCAN+rVV10": 4.0, "r²SCAN": 10.1, "PBEsol": 4.9, "LDA": -12.9, "HSE06": 10.3}], "agreement": {"margin": 2.0, "all methods": {"on_each_member's_sign": {"agree": 2, "disagree": 1}, "on_each_pair's_order": {"agree": 3, "disagree": 0}}, "r²SCAN against r²SCAN+rVV10": {"on_each_member's_sign": {"agree": 3, "disagree": 0}, "on_each_pair's_order": {"agree": 3, "disagree": 0}, "mean_difference": 4.27, "mean_absolute_difference_as_percent_of_the_mean_size": 16.9, "mean_absolute_difference_in_changes_between_members_as_percent_of_their_mean_size": 10.5}, "PBEsol against r²SCAN+rVV10": {"on_each_member's_sign": {"agree": 3, "disagree": 0}, "on_each_pair's_order": {"agree": 3, "disagree": 0}, "mean_difference": -1.13, "mean_absolute_difference_as_percent_of_the_mean_size": 6.9, "mean_absolute_difference_in_changes_between_members_as_percent_of_their_mean_size": 10.3}, "LDA against r²SCAN+rVV10": {"on_each_member's_sign": {"agree": 2, "disagree": 1}, "on_each_pair's_order": {"agree": 3, "disagree": 0}, "mean_difference": -14.3, "mean_absolute_difference_as_percent_of_the_mean_size": 56.4, "mean_absolute_difference_in_changes_between_members_as_percent_of_their_mean_size": 14.4}, "HSE06 against r²SCAN+rVV10": {"on_each_member's_sign": {"agree": 3, "disagree": 0}, "on_each_pair's_order": {"agree": 3, "disagree": 0}, "mean_difference": 2.17, "mean_absolute_difference_as_percent_of_the_mean_size": 14.4, "mean_absolute_difference_in_changes_between_members_as_percent_of_their_mean_size": 20.3}}}, {"quantity": "the best-oriented polar phase's energy over that of the polar phase in the film's named orientation, in meV per formula unit", "methods_and_checks": ["DFT, from structures that the learned potential PET-MAD proposed. Each semilocal functional has its own relaxations, and any other method is a single point on those of r²SCAN+rVV10. A film is a bulk cell, strained from its own composition's stress-free polar phase. This phase takes its lowest orientation on that plane in r²SCAN+rVV10, while the polar one that it's set against isn't turned. The other methods mostly keep that orientation, which needn't be their lowest. The nearest checks against measurements follow, for r²SCAN+rVV10. The tetragonal phase's energy over the monoclinic's at 0 K, against the heats of that change in hot HfO2 and ZrO2: 28% too high on 2 values (mark 30%); the change is 98% off. This missed our marks. Whether the dopants with which one lab found a high remanent polarisation (Y, La, Sr, Ba, Nd, Sm and Er) favour polar over monoclinic HfO2, at 6.25%, more than those with a low one (Al, Ga, In, Mg, Co and Ni): 42 of 42 pairs go the right way. This met our marks. The order within either group wasn't tested. Which way HfO2's phases move with more Y, Sr, Ba, Mg or Ce, against experiment: 5 of 6 go the right way. This met our marks. The wrong one is Mg's."], "members": [{"member": "Hf0.5Zr0.5O2", "r²SCAN+rVV10": 0.0, "r²SCAN": 0.0, "PBEsol": 0.0, "LDA": 0.0, "HSE06": 0.0}, {"member": "HfO2", "r²SCAN+rVV10": 0.0, "r²SCAN": 0.0, "PBEsol": 0.0, "LDA": 0.0, "HSE06": 0.0}, {"member": "ZrO2", "r²SCAN+rVV10": 0.0, "r²SCAN": 0.0, "PBEsol": 0.0, "LDA": 0.0, "HSE06": 0.0}], "agreement": {"margin": 2.0, "all methods": {"on_each_member's_sign": {"agree": 0, "disagree": 0, "too_close_to_tell": 3}, "on_each_pair's_order": {"agree": 0, "disagree": 0, "too_close_to_tell": 3}}, "r²SCAN against r²SCAN+rVV10": {"on_each_member's_sign": {"agree": 0, "disagree": 0, "too_close_to_tell": 3}, "on_each_pair's_order": {"agree": 0, "disagree": 0, "too_close_to_tell": 3}, "mean_difference": 0.0, "mean_absolute_difference_as_percent_of_the_mean_size": null, "mean_absolute_difference_in_changes_between_members_as_percent_of_their_mean_size": null}, "PBEsol against r²SCAN+rVV10": {"on_each_member's_sign": {"agree": 0, "disagree": 0, "too_close_to_tell": 3}, "on_each_pair's_order": {"agree": 0, "disagree": 0, "too_close_to_tell": 3}, "mean_difference": 0.0, "mean_absolute_difference_as_percent_of_the_mean_size": null, "mean_absolute_difference_in_changes_between_members_as_percent_of_their_mean_size": null}, "LDA against r²SCAN+rVV10": {"on_each_member's_sign": {"agree": 0, "disagree": 0, "too_close_to_tell": 3}, "on_each_pair's_order": {"agree": 0, "disagree": 0, "too_close_to_tell": 3}, "mean_difference": 0.0, "mean_absolute_difference_as_percent_of_the_mean_size": null, "mean_absolute_difference_in_changes_between_members_as_percent_of_their_mean_size": null}, "HSE06 against r²SCAN+rVV10": {"on_each_member's_sign": {"agree": 0, "disagree": 0, "too_close_to_tell": 3}, "on_each_pair's_order": {"agree": 0, "disagree": 0, "too_close_to_tell": 3}, "mean_difference": 0.0, "mean_absolute_difference_as_percent_of_the_mean_size": null, "mean_absolute_difference_in_changes_between_members_as_percent_of_their_mean_size": null}}}, {"quantity": "the polar phase's gap, in eV", "methods_and_checks": ["DFT, from structures that the learned potential PET-MAD proposed. Each semilocal functional has its own relaxations, and any other method is a single point on those of r²SCAN+rVV10. A film is a bulk cell, strained from its own composition's stress-free polar phase. The gap counts a defect's level. The nearest checks against measurements follow. The HSE06 gap, against a film of Hf0.5Zr0.5O2: 6% too high on 1 value (mark 10%). This met our marks."], "members": [{"member": "Hf0.5Zr0.5O2", "r²SCAN+rVV10": 3.79, "r²SCAN": 3.87, "PBEsol": 3.4, "LDA": 3.36, "HSE06": 4.93}, {"member": "HfO2", "r²SCAN+rVV10": 3.81, "r²SCAN": 3.91, "PBEsol": 3.42, "LDA": 3.37, "HSE06": 4.96}, {"member": "ZrO2", "r²SCAN+rVV10": 3.73, "r²SCAN": 3.81, "PBEsol": 3.34, "LDA": 3.31, "HSE06": 4.85}], "agreement": {"margin": 0.03, "all methods": {"on_each_member's_sign": {"agree": 3, "disagree": 0}, "on_each_pair's_order": {"agree": 2, "disagree": 0, "too_close_to_tell": 1}}, "r²SCAN against r²SCAN+rVV10": {"on_each_member's_sign": {"agree": 3, "disagree": 0}, "on_each_pair's_order": {"agree": 2, "disagree": 0, "too_close_to_tell": 1}, "mean_difference": 0.0867, "mean_absolute_difference_as_percent_of_the_mean_size": 2.3, "mean_absolute_difference_in_changes_between_members_as_percent_of_their_mean_size": 25.0}, "PBEsol against r²SCAN+rVV10": {"on_each_member's_sign": {"agree": 3, "disagree": 0}, "on_each_pair's_order": {"agree": 2, "disagree": 0, "too_close_to_tell": 1}, "mean_difference": -0.39, "mean_absolute_difference_as_percent_of_the_mean_size": 10.3, "mean_absolute_difference_in_changes_between_members_as_percent_of_their_mean_size": 0.0}, "LDA against r²SCAN+rVV10": {"on_each_member's_sign": {"agree": 3, "disagree": 0}, "on_each_pair's_order": {"agree": 2, "disagree": 0, "too_close_to_tell": 1}, "mean_difference": -0.43, "mean_absolute_difference_as_percent_of_the_mean_size": 11.4, "mean_absolute_difference_in_changes_between_members_as_percent_of_their_mean_size": 25.0}, "HSE06 against r²SCAN+rVV10": {"on_each_member's_sign": {"agree": 3, "disagree": 0}, "on_each_pair's_order": {"agree": 2, "disagree": 0, "too_close_to_tell": 1}, "mean_difference": 1.14, "mean_absolute_difference_as_percent_of_the_mean_size": 30.1, "mean_absolute_difference_in_changes_between_members_as_percent_of_their_mean_size": 37.5}}}, {"quantity": "the barrier to uniform reversal by the tetragonal structure, in meV per formula unit", "methods_and_checks": ["DFT, from structures that the learned potential PET-MAD proposed. Each semilocal functional has its own relaxations, and any other method is a single point on those of r²SCAN+rVV10. A film is a bulk cell, strained from its own composition's stress-free polar phase. A barrier is its top over the starting state, so it leaves out the larger climb from any lower structure on the way. Barriers have no measured values. The nearest checks against measurements follow, for r²SCAN+rVV10. The steepest slope of a uniform reversal's energy against its polarisation, on the route where it's least, against the coercive fields along c of (111) HfO2 films with Ce, Y or Zr: 7.7 times as large on 5 values (mark 50%). This missed our marks. Films switch by nuclei and moving walls."], "members": [{"member": "Hf0.5Zr0.5O2", "note": "Its own record lists a doubt. The free path reaches the same state as the route by the tetragonal structure over a lower top whose rows are also in step, so that band's barrier may be only an upper bound. The rest of the free path needn't be uniform, though.", "r²SCAN": 47.9, "PBEsol": 45.9, "LDA": 42.6, "HSE06": 46.8}, {"member": "HfO2", "r²SCAN+rVV10": 67.9, "r²SCAN": 68.4, "PBEsol": 63.6, "LDA": 60.6, "HSE06": 64.5}, {"member": "ZrO2", "r²SCAN+rVV10": 31.1, "r²SCAN": 31.1, "PBEsol": 31.2, "LDA": 27.4, "HSE06": 31.3}]}, {"quantity": "the barrier to uniform reversal across the cation planes, in meV per formula unit", "methods_and_checks": ["DFT, from structures that the learned potential PET-MAD proposed. Each semilocal functional has its own relaxations, and any other method is a single point on those of r²SCAN+rVV10. A film is a bulk cell, strained from its own composition's stress-free polar phase. A barrier is its top over the starting state, so it leaves out the larger climb from any lower structure on the way. Barriers have no measured values. The nearest checks against measurements follow, for r²SCAN+rVV10. The steepest slope of a uniform reversal's energy against its polarisation, on the route where it's least, against the coercive fields along c of (111) HfO2 films with Ce, Y or Zr: 7.7 times as large on 5 values (mark 50%). This missed our marks. Films switch by nuclei and moving walls."], "members": [{"member": "Hf0.5Zr0.5O2", "r²SCAN+rVV10": 153.3, "r²SCAN": 164.0, "PBEsol": 154.6, "LDA": 154.4, "HSE06": 181.0}, {"member": "HfO2", "r²SCAN+rVV10": 169.9, "r²SCAN": 181.1, "PBEsol": 169.7, "LDA": 168.9, "HSE06": 195.7}, {"member": "ZrO2", "r²SCAN+rVV10": 138.5, "r²SCAN": 149.3, "PBEsol": 141.2, "LDA": 141.3, "HSE06": 168.4}], "agreement": {"margin": 2.0, "all methods": {"on_each_member's_sign": {"agree": 3, "disagree": 0}, "on_each_pair's_order": {"agree": 3, "disagree": 0}}, "r²SCAN against r²SCAN+rVV10": {"on_each_member's_sign": {"agree": 3, "disagree": 0}, "on_each_pair's_order": {"agree": 3, "disagree": 0}, "mean_difference": 10.9, "mean_absolute_difference_as_percent_of_the_mean_size": 7.1, "mean_absolute_difference_in_changes_between_members_as_percent_of_their_mean_size": 1.6}, "PBEsol against r²SCAN+rVV10": {"on_each_member's_sign": {"agree": 3, "disagree": 0}, "on_each_pair's_order": {"agree": 3, "disagree": 0}, "mean_difference": 1.27, "mean_absolute_difference_as_percent_of_the_mean_size": 0.9, "mean_absolute_difference_in_changes_between_members_as_percent_of_their_mean_size": 9.2}, "LDA against r²SCAN+rVV10": {"on_each_member's_sign": {"agree": 3, "disagree": 0}, "on_each_pair's_order": {"agree": 3, "disagree": 0}, "mean_difference": 0.967, "mean_absolute_difference_as_percent_of_the_mean_size": 1.1, "mean_absolute_difference_in_changes_between_members_as_percent_of_their_mean_size": 12.1}, "HSE06 against r²SCAN+rVV10": {"on_each_member's_sign": {"agree": 3, "disagree": 0}, "on_each_pair's_order": {"agree": 3, "disagree": 0}, "mean_difference": 27.8, "mean_absolute_difference_as_percent_of_the_mean_size": 18.1, "mean_absolute_difference_in_changes_between_members_as_percent_of_their_mean_size": 13.1}}}, {"quantity": "the barrier on the lowest free path found, in meV per formula unit", "methods_and_checks": ["DFT, from structures that the learned potential PET-MAD proposed. Each semilocal functional has its own relaxations, and any other method is a single point on those of r²SCAN+rVV10. A film is a bulk cell, strained from its own composition's stress-free polar phase. A barrier is its top over the starting state, so it leaves out the larger climb from any lower structure on the way. On a free path the rows of atoms needn't reverse in step, so its barrier depends on the cell's size. The main method is r²SCAN+rVV10. The other methods have only the saddle that is highest in the main one. Barriers have no measured values. The nearest checks against measurements follow, for r²SCAN+rVV10. The steepest slope of a uniform reversal's energy against its polarisation, on the route where it's least, against the coercive fields along c of (111) HfO2 films with Ce, Y or Zr: 7.7 times as large on 5 values (mark 50%). This missed our marks. Films switch by nuclei and moving walls."], "members": [{"member": "Hf0.5Zr0.5O2", "note": "Its rows are in step at its top.", "r²SCAN+rVV10": 42.7, "r²SCAN": 43.1, "PBEsol": 40.8, "LDA": 36.8, "HSE06": 41.8}, {"member": "HfO2", "r²SCAN+rVV10": 48.0, "r²SCAN": 46.4, "PBEsol": 43.5, "LDA": 46.6, "HSE06": 43.6}, {"member": "ZrO2", "r²SCAN+rVV10": 28.0, "r²SCAN": 28.2, "PBEsol": 27.9, "LDA": 23.6, "HSE06": 28.2}], "agreement": {"margin": 2.0, "all methods": {"on_each_member's_sign": {"agree": 3, "disagree": 0}, "on_each_pair's_order": {"agree": 2, "disagree": 0, "too_close_to_tell": 1}}, "r²SCAN against r²SCAN+rVV10": {"on_each_member's_sign": {"agree": 3, "disagree": 0}, "on_each_pair's_order": {"agree": 3, "disagree": 0}, "mean_difference": -0.333, "mean_absolute_difference_as_percent_of_the_mean_size": 1.9, "mean_absolute_difference_in_changes_between_members_as_percent_of_their_mean_size": 10.0}, "PBEsol against r²SCAN+rVV10": {"on_each_member's_sign": {"agree": 3, "disagree": 0}, "on_each_pair's_order": {"agree": 3, "disagree": 0}, "mean_difference": -2.17, "mean_absolute_difference_as_percent_of_the_mean_size": 5.5, "mean_absolute_difference_in_changes_between_members_as_percent_of_their_mean_size": 22.0}, "LDA against r²SCAN+rVV10": {"on_each_member's_sign": {"agree": 3, "disagree": 0}, "on_each_pair's_order": {"agree": 3, "disagree": 0}, "mean_difference": -3.9, "mean_absolute_difference_as_percent_of_the_mean_size": 9.9, "mean_absolute_difference_in_changes_between_members_as_percent_of_their_mean_size": 22.5}, "HSE06 against r²SCAN+rVV10": {"on_each_member's_sign": {"agree": 3, "disagree": 0}, "on_each_pair's_order": {"agree": 2, "disagree": 0, "too_close_to_tell": 1}, "mean_difference": -1.7, "mean_absolute_difference_as_percent_of_the_mean_size": 4.6, "mean_absolute_difference_in_changes_between_members_as_percent_of_their_mean_size": 23.0}}}, {"quantity": "the polarisation that reverses by the tetragonal structure, in μC/cm²", "methods_and_checks": ["DFT, from structures that the learned potential PET-MAD proposed. Each semilocal functional has its own relaxations, and any other method is a single point on those of r²SCAN+rVV10. A film is a bulk cell, strained from its own composition's stress-free polar phase. The nearest checks against measurements follow, for r²SCAN+rVV10. The polarisation by the tetragonal route, against spontaneous ones inferred from Y-doped HfO2 films: 12% off on 3 values (mark 20%). This met our marks. That polarisation, against √3 times the remanent one of (111) HfO2 films with Ce, Y or Zr: 2.1 times as large on 5 values (mark 20%); the changes are 46% off; 2 of 2 go the right way. This missed our marks. A remanent value counts only the part of a film that is polar and switches."], "members": [{"member": "Hf0.5Zr0.5O2", "r²SCAN+rVV10": 49.5, "r²SCAN": 47.8, "PBEsol": 50.1, "LDA": 51.9}, {"member": "HfO2", "r²SCAN+rVV10": 49.8, "r²SCAN": 48.0, "PBEsol": 50.1, "LDA": 52.3}, {"member": "ZrO2", "r²SCAN+rVV10": 48.8, "r²SCAN": 47.1, "PBEsol": 49.6, "LDA": 51.2}], "agreement": {"margin": 0.3, "all methods": {"on_each_member's_sign": {"agree": 3, "disagree": 0}, "on_each_pair's_order": {"agree": 2, "disagree": 0, "too_close_to_tell": 1}}, "r²SCAN against r²SCAN+rVV10": {"on_each_member's_sign": {"agree": 3, "disagree": 0}, "on_each_pair's_order": {"agree": 2, "disagree": 0, "too_close_to_tell": 1}, "mean_difference": -1.73, "mean_absolute_difference_as_percent_of_the_mean_size": 3.5, "mean_absolute_difference_in_changes_between_members_as_percent_of_their_mean_size": 10.0}, "PBEsol against r²SCAN+rVV10": {"on_each_member's_sign": {"agree": 3, "disagree": 0}, "on_each_pair's_order": {"agree": 2, "disagree": 0, "too_close_to_tell": 1}, "mean_difference": 0.567, "mean_absolute_difference_as_percent_of_the_mean_size": 1.1, "mean_absolute_difference_in_changes_between_members_as_percent_of_their_mean_size": 50.0}, "LDA against r²SCAN+rVV10": {"on_each_member's_sign": {"agree": 3, "disagree": 0}, "on_each_pair's_order": {"agree": 2, "disagree": 0, "too_close_to_tell": 1}, "mean_difference": 2.43, "mean_absolute_difference_as_percent_of_the_mean_size": 4.9, "mean_absolute_difference_in_changes_between_members_as_percent_of_their_mean_size": 10.0}}}, {"quantity": "the polarisation that reverses across the cation planes, in μC/cm²", "methods_and_checks": ["DFT, from structures that the learned potential PET-MAD proposed. Each semilocal functional has its own relaxations, and any other method is a single point on those of r²SCAN+rVV10. A film is a bulk cell, strained from its own composition's stress-free polar phase. The nearest checks against measurements follow, for r²SCAN+rVV10. The polarisation by the tetragonal route, against spontaneous ones inferred from Y-doped HfO2 films: 12% off on 3 values (mark 20%). This met our marks. That polarisation, against √3 times the remanent one of (111) HfO2 films with Ce, Y or Zr: 2.1 times as large on 5 values (mark 20%); the changes are 46% off; 2 of 2 go the right way. This missed our marks. A remanent value counts only the part of a film that is polar and switches."], "members": [{"member": "Hf0.5Zr0.5O2", "r²SCAN+rVV10": 66.5, "r²SCAN": 67.6, "PBEsol": 66.3, "LDA": 66.3}, {"member": "HfO2", "r²SCAN+rVV10": 67.2, "r²SCAN": 68.3, "PBEsol": 67.0, "LDA": 66.9}, {"member": "ZrO2", "r²SCAN+rVV10": 66.3, "r²SCAN": 67.5, "PBEsol": 66.1, "LDA": 66.4}], "agreement": {"margin": 0.3, "all methods": {"on_each_member's_sign": {"agree": 3, "disagree": 0}, "on_each_pair's_order": {"agree": 2, "disagree": 0, "too_close_to_tell": 1}}, "r²SCAN against r²SCAN+rVV10": {"on_each_member's_sign": {"agree": 3, "disagree": 0}, "on_each_pair's_order": {"agree": 2, "disagree": 0, "too_close_to_tell": 1}, "mean_difference": 1.13, "mean_absolute_difference_as_percent_of_the_mean_size": 1.7, "mean_absolute_difference_in_changes_between_members_as_percent_of_their_mean_size": 11.1}, "PBEsol against r²SCAN+rVV10": {"on_each_member's_sign": {"agree": 3, "disagree": 0}, "on_each_pair's_order": {"agree": 2, "disagree": 0, "too_close_to_tell": 1}, "mean_difference": -0.2, "mean_absolute_difference_as_percent_of_the_mean_size": 0.3, "mean_absolute_difference_in_changes_between_members_as_percent_of_their_mean_size": 0.0}, "LDA against r²SCAN+rVV10": {"on_each_member's_sign": {"agree": 3, "disagree": 0}, "on_each_pair's_order": {"agree": 2, "disagree": 0, "too_close_to_tell": 1}, "mean_difference": -0.133, "mean_absolute_difference_as_percent_of_the_mean_size": 0.3, "mean_absolute_difference_in_changes_between_members_as_percent_of_their_mean_size": 44.4}}}]}